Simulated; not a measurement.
{"material": "Al₃Sc(111) on IrO₂(100) (rutile structure)", "family": "metal films on ceramics with which they would react", "design": {"metal": "Al3Sc(111)", "substrate": "IrO2(100)"}, "interface": "Al₃Sc(111) on IrO₂(100) (rutile structure)", "metal_structure": "L1₂", "model": "A clean film on a clean face, at 0 K. It is strained to a common cell with at least six of its atoms to a layer, and never to a smaller one or a multiple of that, even where the two lattices match, so it usually meets the face at many different sites. The work of adhesion is the work to part them, or twice the metal's surface energy if that is less. The contact angle follows from it by the Young–Dupré equation.", "method": "r²SCAN+rVV10 with PAW at 450 eV, in the DFT code. The learned potential PET-MAD searched for the face's reconstruction and the film's placing, and DFT relaxed the lowest that it found, with the ceramic's lower half held and the film's outer layers rigid. There is no dipole correction. Each material's crystal and surface energy, and an insulator's band edges, were calculated once beforehand, and aren't among this design's timed runs.", "check_against_measurements": {"summary": "This method failed its check. On 45 pairs that would react, changes in the work of adhesion were 1.3 J/m² from those of liquid drops, mostly read at second hand, where 0.45 was allowed and predicting none gives 0.94. Under half of the large changes had the right sign. The drops' works were divided by 0.78, for temperature. A real drop lies on the products of its reaction, while this film lies on the unreacted crystal. The angle was not scored, and the height and any barrier are unchecked.", "properties": {}}, "known_limit": "There is no Hubbard U, and no spin unless the metal is a magnet, so the oxide's metal ions at the cut face may be poorly described.", "warnings": ["The film is perfectly ordered, and none of its elements is let gather at a face. Its contact angle is only formal."], "caution": "Some of these results are doubtful; see the notes after them.", "work_of_adhesion_J_per_m2": 3.0, "work_to_part_J_per_m2": 5.61, "work_to_part_before_sides_relax_J_per_m2": 11.52, "work_to_part_by_PET_MAD_J_per_m2": 4.94, "contact_angle_degrees": 0, "metal_surface_energy_J_per_m2": 1.5, "ceramic_surface_energy_mean_of_both_faces_J_per_m2": 2.69, "first_layer_above_highest_ceramic_atom_angstrom": -0.68, "first_layer_to_nearest_ceramic_atom": {"Al–O": {"least_angstrom": 1.75, "mean_angstrom": 1.97}, "Al–Ir": {"least_angstrom": 2.32, "mean_angstrom": 2.46}, "Sc–O": {"least_angstrom": 1.94, "mean_angstrom": 2.02}, "Sc–Ir": {"least_angstrom": 2.52, "mean_angstrom": 2.57}}, "in_the_top_angstrom_of_a_cell_of_the_bare_face": "1 O and 1 Ir", "area_angstrom2": 141.3, "film_principal_strains": [0.0365, -0.054], "angle_as_laid_between_film_shortest_in_plane_bond_and_face_shortest_repeat_degrees": 17.5, "k_mesh": [3, 2, 1], "crystals": ["IrO₂ is indexed in P42/mnm, with a = 4.473 Å, c = 3.159 Å, as DFT relaxed it. It started from the Crystallography Open Database's entry 2101854, which PET-MAD relaxed first.", "Al₃Sc is indexed in Pm-3m, with a = 4.079 Å, as DFT relaxed it. It started from the Materials Project's entry mp-2121, which PET-MAD relaxed first."], "structure_relaxed_by_PET_MAD": {"cell_angstrom": [[-8.946, 3.159, 0.0], [-8.946, -12.636, 0.0], [0.0, 0.0, 28.414]], "elements": ["O", "O", "O", "O", "O", "O", "O", "O", "O", "O", "Ir", "Ir", "Ir", "Ir", "Ir", "Ir", "Ir", "Ir", "Ir", "Ir", "O", "O", "O", "O", "O", "O", "O", "O", "O", "O", "O", "O", "O", "O", "O", "O", "O", "O", "O", "O", "Ir", "Ir", "Ir", "Ir", "Ir", "Ir", "Ir", "Ir", "Ir", "Ir", "O", "O", "O", "O", "O", "O", "O", "O", "O", "O", "O", "O", "O", "O", "O", "O", "O", "O", "O", "O", "Ir", "Ir", "Ir", "Ir", "Ir", "Ir", "Ir", "Ir", "Ir", "Ir", "O", "O", "O", "O", "O", "O", "O", "O", "O", "O", "O", "O", "O", "O", "O", "O", "O", "O", "O", "O", "Ir", "Ir", "Ir", "Ir", "Ir", "Ir", "Ir", "Ir", "Ir", "Ir", "O", "O", "O", "O", "O", "O", "O", "O", "O", "O", "Al", "Al", "Al", "Al", "Al", "Al", "Al", "Al", "Al", "Al", "Al", "Al", "Al", "Al", "Al", "Sc", "Sc", "Sc", "Sc", "Sc", "Al", "Al", "Al", "Al", "Al", "Al", "Al", "Al", "Al", "Al", "Al", "Al", "Al", "Al", "Al", "Sc", "Sc", "Sc", "Sc", "Sc", "Al", "Al", "Al", "Al", "Al", "Al", "Al", "Al", "Al", "Al", "Al", "Al", "Al", "Al", "Al", "Sc", "Sc", "Sc", "Sc", "Sc", "Al", "Al", "Al", "Al", "Al", "Al", "Al", "Al", "Al", "Al", "Al", "Al", "Al", "Al", "Al", "Sc", "Sc", "Sc", "Sc", "Sc"], "positions_angstrom": [[-11.896, -9.48, 5.5], [-16.369, -9.48, 5.5], [-7.423, -6.321, 5.5], [-11.896, -6.321, 5.5], [-7.423, -9.48, 5.5], [-7.423, -3.162, 5.5], [-11.896, -3.162, 5.5], [-2.95, -0.003, 5.5], [-7.423, -0.003, 5.5], [-2.95, -3.162, 5.5], [-11.215, -7.901, 6.424], [-15.688, -7.901, 6.424], [-6.742, -4.742, 6.424], [-11.215, -4.742, 6.424], [-6.742, -7.901, 6.424], [-6.742, -1.583, 6.424], [-11.215, -1.583, 6.424], [-11.215, -11.06, 6.424], [-6.742, 1.576, 6.424], [-2.269, -1.583, 6.424], [-10.27, -9.48, 7.242], [-14.744, -9.48, 7.242], [-5.797, -6.321, 7.242], [-10.27, -6.321, 7.242], [-14.744, -6.321, 7.242], [-5.797, -3.162, 7.242], [-10.27, -3.162, 7.242], [-1.324, -0.002, 7.242], [-5.797, -0.002, 7.242], [-10.27, -0.002, 7.242], [-12.495, -7.899, 7.863], [-8.022, -11.058, 7.863], [-8.022, -4.739, 7.863], [-12.495, -4.739, 7.863], [-8.022, -7.899, 7.863], [-8.022, -1.58, 7.863], [-3.548, -4.739, 7.863], [-12.495, -11.058, 7.863], [-8.022, 1.579, 7.863], [-3.548, -1.58, 7.863], [-8.946, -9.478, 8.658], [-13.419, -9.478, 8.658], [-13.419, -3.16, 8.658], [-8.946, -6.319, 8.658], [-13.419, -6.319, 8.658], [-4.473, -3.16, 8.658], [-8.946, -3.16, 8.658], [-8.946, 3.159, 8.658], [-4.473, -0.0, 8.658], [-8.946, -0.0, 8.658], [-9.802, -7.898, 9.526], [-14.275, -7.898, 9.526], [-5.329, -4.739, 9.526], [-9.802, -4.739, 9.526], [-14.275, -4.739, 9.526], [-5.329, -1.58, 9.526], [-9.802, -1.58, 9.526], [-9.802, -11.057, 9.526], [-5.329, 1.58, 9.526], [-9.802, 1.58, 9.526], [-12.096, -9.492, 10.1], [-16.541, -9.432, 10.118], [-7.587, -6.288, 10.076], [-12.059, -6.327, 10.081], [-7.567, -9.464, 10.086], [-7.58, -3.148, 10.069], [-12.071, -3.152, 10.129], [-3.152, -0.033, 10.08], [-7.6, -0.002, 10.09], [-3.139, -3.199, 10.104], [-11.16, -7.933, 10.921], [-15.638, -7.843, 11.025], [-6.683, -4.689, 10.922], [-11.113, -4.749, 10.92], [-6.712, -7.869, 10.925], [-6.693, -1.591, 10.924], [-11.128, -1.598, 10.979], [-11.192, -11.084, 10.894], [-6.701, 1.612, 10.901], [-2.226, -1.614, 10.88], [-10.297, -9.526, 11.806], [-14.764, -9.475, 11.808], [-5.93, -6.283, 11.977], [-10.282, -6.345, 11.705], [-14.776, -6.212, 11.867], [-5.752, -3.152, 11.731], [-10.212, -3.165, 11.806], [-1.338, -0.092, 11.704], [-5.811, 0.031, 11.768], [-10.253, 0.002, 11.745], [-12.325, -7.933, 12.532], [-8.02, -10.892, 12.535], [-7.807, -4.622, 12.641], [-12.142, -4.888, 12.581], [-8.06, -7.782, 12.331], [-7.861, -1.546, 12.584], [-3.324, -4.726, 12.658], [-12.171, -11.066, 12.746], [-7.96, 1.524, 12.51], [-3.382, -1.591, 12.582], [-8.675, -9.219, 13.492], [-13.289, -9.453, 13.447], [-4.207, -6.569, 13.4], [-8.904, -6.209, 13.27], [-13.936, -5.937, 13.811], [-4.421, -3.181, 13.377], [-8.807, -3.048, 13.556], [1.108, -0.515, 14.209], [-4.196, 0.01, 13.561], [-9.338, 0.37, 13.518], [-9.888, -7.703, 14.398], [-14.541, -7.972, 13.994], [-5.216, -4.903, 14.261], [-9.77, -4.736, 14.419], [-15.597, -3.7, 15.433], [-5.447, -1.552, 14.261], [-9.982, -1.476, 14.381], [-9.692, -10.426, 14.912], [-5.358, 1.523, 14.237], [-10.879, 2.472, 15.555], [-12.231, -9.714, 15.751], [-15.968, -5.549, 15.16], [-11.54, -4.943, 14.307], [-22.858, -11.98, 15.764], [-18.152, -10.794, 15.894], [-11.706, -7.603, 14.15], [-15.56, -2.708, 13.694], [-18.04, -13.436, 15.842], [-12.394, -12.378, 15.872], [-17.164, -8.121, 15.735], [-18.6, -5.724, 15.95], [-13.735, -4.289, 15.714], [-7.597, -3.102, 15.74], [-20.356, -11.262, 14.195], [-15.014, -10.448, 15.805], [-14.084, -7.563, 15.829], [-8.642, -6.023, 15.781], [-11.943, -1.66, 14.809], [-15.723, -12.76, 13.538], [-18.911, -8.286, 13.106], [-15.11, -8.593, 18.254], [-9.674, -7.232, 18.194], [-13.238, -2.814, 18.051], [-16.797, -14.222, 18.085], [-20.376, -9.816, 18.335], [-14.17, -5.794, 18.198], [-8.811, -4.43, 18.132], [-21.312, -12.775, 18.033], [-15.971, -11.549, 18.129], [-10.566, -10.287, 18.145], [-12.312, -7.964, 18.105], [-15.92, -3.476, 18.234], [-10.57, -2.252, 18.071], [-14.082, -13.598, 18.032], [-17.756, -9.264, 18.22], [-16.852, -6.366, 18.156], [-11.529, -5.074, 18.093], [-6.134, -3.774, 18.136], [-18.653, -12.1, 18.338], [-13.298, -10.785, 18.157], [-12.638, -6.294, 20.559], [-7.271, -5.03, 20.559], [-19.796, -13.244, 20.559], [-14.428, -11.98, 20.559], [-18.006, -7.557, 20.559], [-13.533, -9.137, 20.559], [-17.112, -4.714, 20.559], [-11.744, -3.45, 20.559], [-15.322, -14.823, 20.559], [-18.901, -10.4, 20.559], [-15.322, -6.926, 20.559], [-9.954, -5.662, 20.559], [-13.533, -1.239, 20.559], [-17.112, -12.612, 20.559], [-11.744, -11.348, 20.559], [-10.849, -8.505, 20.559], [-14.428, -4.082, 20.559], [-9.06, -2.819, 20.559], [-21.585, -11.032, 20.559], [-16.217, -9.769, 20.559], [-12.042, -9.663, 22.914], [-15.62, -5.241, 22.914], [-10.253, -3.977, 22.914], [-22.778, -12.191, 22.914], [-17.41, -10.927, 22.914], [-11.147, -6.82, 22.914], [-14.726, -2.397, 22.914], [-18.304, -13.77, 22.914], [-12.937, -12.507, 22.914], [-16.515, -8.084, 22.914], [-18.304, -5.872, 22.914], [-12.937, -4.609, 22.914], [-7.569, -3.345, 22.914], [-20.094, -11.559, 22.914], [-14.726, -10.295, 22.914], [-13.831, -7.452, 22.914], [-8.464, -6.188, 22.914], [-12.042, -1.766, 22.914], [-15.62, -13.138, 22.914], [-19.199, -8.716, 22.914]]}, "structure_relaxed_by_DFT": {"cell_angstrom": [[-8.946, 3.159, 0.0], [-8.946, -12.636, 0.0], [0.0, 0.0, 28.414]], "elements": ["O", "O", "O", "O", "O", "O", "O", "O", "O", "O", "Ir", "Ir", "Ir", "Ir", "Ir", "Ir", "Ir", "Ir", "Ir", "Ir", "O", "O", "O", "O", "O", "O", "O", "O", "O", "O", "O", "O", "O", "O", "O", "O", "O", "O", "O", "O", "Ir", "Ir", "Ir", "Ir", "Ir", "Ir", "Ir", "Ir", "Ir", "Ir", "O", "O", "O", "O", "O", "O", "O", "O", "O", "O", "O", "O", "O", "O", "O", "O", "O", "O", "O", "O", "Ir", "Ir", "Ir", "Ir", "Ir", "Ir", "Ir", "Ir", "Ir", "Ir", "O", "O", "O", "O", "O", "O", "O", "O", "O", "O", "O", "O", "O", "O", "O", "O", "O", "O", "O", "O", "Ir", "Ir", "Ir", "Ir", "Ir", "Ir", "Ir", "Ir", "Ir", "Ir", "O", "O", "O", "O", "O", "O", "O", "O", "O", "O", "Al", "Al", "Al", "Al", "Al", "Al", "Al", "Al", "Al", "Al", "Al", "Al", "Al", "Al", "Al", "Sc", "Sc", "Sc", "Sc", "Sc", "Al", "Al", "Al", "Al", "Al", "Al", "Al", "Al", "Al", "Al", "Al", "Al", "Al", "Al", "Al", "Sc", "Sc", "Sc", "Sc", "Sc", "Al", "Al", "Al", "Al", "Al", "Al", "Al", "Al", "Al", "Al", "Al", "Al", "Al", "Al", "Al", "Sc", "Sc", "Sc", "Sc", "Sc", "Al", "Al", "Al", "Al", "Al", "Al", "Al", "Al", "Al", "Al", "Al", "Al", "Al", "Al", "Al", "Sc", "Sc", "Sc", "Sc", "Sc"], "positions_angstrom": [[-11.896, -9.48, 5.5], [-16.369, -9.48, 5.5], [-7.423, -6.321, 5.5], [-11.896, -6.321, 5.5], [-7.423, -9.48, 5.5], [-7.423, -3.162, 5.5], [-11.896, -3.162, 5.5], [-2.95, -0.003, 5.5], [-7.423, -0.003, 5.5], [-2.95, -3.162, 5.5], [-11.215, -7.901, 6.424], [-15.688, -7.901, 6.424], [-6.742, -4.742, 6.424], [-11.215, -4.742, 6.424], [-6.742, -7.901, 6.424], [-6.742, -1.583, 6.424], [-11.215, -1.583, 6.424], [-11.215, -11.06, 6.424], [-6.742, 1.576, 6.424], [-2.269, -1.583, 6.424], [-10.27, -9.48, 7.242], [-14.744, -9.48, 7.242], [-5.797, -6.321, 7.242], [-10.27, -6.321, 7.242], [-14.744, -6.321, 7.242], [-5.797, -3.162, 7.242], [-10.27, -3.162, 7.242], [-1.324, -0.002, 7.242], [-5.797, -0.002, 7.242], [-10.27, -0.002, 7.242], [-12.495, -7.899, 7.863], [-8.022, -11.058, 7.863], [-8.022, -4.739, 7.863], [-12.495, -4.739, 7.863], [-8.022, -7.899, 7.863], [-8.022, -1.58, 7.863], [-3.548, -4.739, 7.863], [-12.495, -11.058, 7.863], [-8.022, 1.579, 7.863], [-3.548, -1.58, 7.863], [-8.946, -9.478, 8.658], [-13.419, -9.478, 8.658], [-13.419, -3.16, 8.658], [-8.946, -6.319, 8.658], [-13.419, -6.319, 8.658], [-4.473, -3.16, 8.658], [-8.946, -3.16, 8.658], [-8.946, 3.159, 8.658], [-4.473, -0.0, 8.658], [-8.946, -0.0, 8.658], [-9.802, -7.898, 9.526], [-14.275, -7.898, 9.526], [-5.329, -4.739, 9.526], [-9.802, -4.739, 9.526], [-14.275, -4.739, 9.526], [-5.329, -1.58, 9.526], [-9.802, -1.58, 9.526], [-9.802, -11.057, 9.526], [-5.329, 1.58, 9.526], [-9.802, 1.58, 9.526], [-12.083, -9.493, 10.06], [-16.548, -9.426, 10.117], [-7.576, -6.283, 10.059], [-12.052, -6.326, 10.055], [-7.552, -9.458, 10.072], [-7.581, -3.152, 10.06], [-12.057, -3.143, 10.107], [-3.142, -0.039, 10.058], [-7.591, 0.002, 10.084], [-3.122, -3.19, 10.1], [-11.196, -7.936, 10.89], [-15.655, -7.829, 11.027], [-6.691, -4.697, 10.906], [-11.145, -4.747, 10.879], [-6.699, -7.864, 10.904], [-6.699, -1.595, 10.921], [-11.143, -1.588, 10.975], [-11.221, -11.085, 10.854], [-6.708, 1.618, 10.9], [-2.226, -1.607, 10.885], [-10.333, -9.535, 11.785], [-14.753, -9.473, 11.78], [-5.938, -6.284, 11.973], [-10.383, -6.353, 11.738], [-14.782, -6.196, 11.874], [-5.755, -3.158, 11.711], [-10.235, -3.19, 11.783], [-1.352, -0.048, 11.722], [-5.736, 0.026, 11.735], [-10.218, 0.009, 11.733], [-12.419, -7.942, 12.46], [-8.052, -10.843, 12.531], [-7.825, -4.654, 12.595], [-12.284, -4.85, 12.437], [-8.109, -7.782, 12.203], [-7.945, -1.608, 12.543], [-3.346, -4.688, 12.642], [-12.229, -11.051, 12.67], [-7.94, 1.492, 12.508], [-3.403, -1.579, 12.538], [-8.66, -9.109, 13.478], [-13.389, -9.457, 13.401], [-4.246, -6.501, 13.358], [-8.899, -6.263, 13.213], [-13.898, -5.958, 13.816], [-4.45, -3.146, 13.343], [-8.852, -3.108, 13.503], [0.981, -0.49, 14.173], [-4.223, 0.021, 13.495], [-9.45, 0.367, 13.57], [-10.134, -7.591, 14.563], [-14.593, -7.938, 13.9], [-5.261, -4.853, 14.214], [-9.878, -4.84, 14.395], [-15.582, -3.71, 15.424], [-5.51, -1.509, 14.217], [-10.031, -1.576, 14.326], [-9.712, -10.352, 14.893], [-5.464, 1.474, 14.192], [-11.086, 2.254, 15.761], [-12.382, -9.75, 15.738], [-15.992, -5.528, 15.172], [-11.601, -4.866, 14.106], [-23.038, -12.003, 15.696], [-18.268, -10.829, 15.845], [-11.869, -7.616, 14.091], [-15.597, -2.676, 13.692], [-18.097, -13.524, 15.782], [-12.511, -12.424, 15.832], [-17.26, -8.117, 15.717], [-18.759, -5.7, 15.935], [-13.786, -4.233, 15.634], [-7.722, -3.221, 15.733], [-20.436, -11.223, 14.183], [-15.14, -10.512, 15.738], [-14.256, -7.618, 15.781], [-8.692, -6.123, 15.721], [-11.998, -1.614, 14.823], [-15.813, -12.778, 13.381], [-18.961, -8.146, 13.058], [-15.139, -8.646, 18.234], [-9.688, -7.287, 18.185], [-13.263, -2.901, 17.992], [-16.841, -14.301, 18.051], [-20.415, -9.855, 18.279], [-14.205, -5.82, 18.113], [-8.84, -4.503, 18.076], [-21.356, -12.85, 18.01], [-16.035, -11.611, 18.074], [-10.634, -10.32, 18.096], [-12.333, -8.03, 17.983], [-15.948, -3.555, 18.167], [-10.594, -2.331, 17.99], [-14.112, -13.665, 17.984], [-17.798, -9.319, 18.183], [-16.878, -6.42, 18.069], [-11.544, -5.153, 18.035], [-6.151, -3.874, 18.037], [-18.709, -12.17, 18.262], [-13.367, -10.861, 18.087], [-12.687, -6.349, 20.496], [-7.319, -5.085, 20.496], [-19.844, -13.299, 20.496], [-14.476, -12.035, 20.496], [-18.055, -7.612, 20.496], [-13.582, -9.192, 20.496], [-17.16, -4.769, 20.496], [-11.793, -3.505, 20.496], [-15.371, -14.878, 20.496], [-18.95, -10.456, 20.496], [-15.371, -6.98, 20.496], [-10.003, -5.717, 20.496], [-13.582, -1.294, 20.496], [-17.16, -12.667, 20.496], [-11.793, -11.403, 20.496], [-10.898, -8.56, 20.496], [-14.476, -4.137, 20.496], [-9.109, -2.874, 20.496], [-21.634, -11.087, 20.496], [-16.266, -9.824, 20.496], [-12.091, -9.718, 22.851], [-15.669, -5.296, 22.851], [-10.302, -4.032, 22.851], [-22.826, -12.246, 22.851], [-17.459, -10.982, 22.851], [-11.196, -6.875, 22.851], [-14.775, -2.452, 22.851], [-18.353, -13.825, 22.851], [-12.986, -12.562, 22.851], [-16.564, -8.139, 22.851], [-18.353, -5.928, 22.851], [-12.985, -4.664, 22.851], [-7.618, -3.4, 22.851], [-20.142, -11.614, 22.851], [-14.775, -10.35, 22.851], [-13.88, -7.507, 22.851], [-8.512, -6.243, 22.851], [-12.091, -1.821, 22.851], [-15.669, -13.193, 22.851], [-19.248, -8.771, 22.851]]}, "work_of_adhesion_is_capped": "The calculated work to part is larger than the metal's own work of cohesion, so the work of adhesion is the latter. The work to part is the interface's, and a margin of under about 0.1 J/m² doesn't settle which would break first.", "notes_on_the_results": {"warnings": ["This interface has reacted: the film has pulled 2 O out of place, breaking each one's shortest bond to the ceramic. So these works are not those of an intact interface.", "The first layer's atoms have moved sideways against one another by 0.6 Å in rms, so that layer has turned or rearranged under the rest of the film, and the results are for that structure. In PET-MAD this placing takes 4.94 J/m² to part, against a median of 4.46 for all 16.", "The ceramic's highest atom, from which the height is taken, is one O that stands 1.69 Å higher than the top of the bare face. It needn't have risen alone.", "Relaxed from where they part, the two sides would give 5.84 J/m². The work to part is less, since a side lies lower when it's relaxed as it was first made.", "In every placing that PET-MAD tried, some atom left its layer, so this interface is not abrupt.", "By PET-MAD's energies of known phases, these two would react, by 1.87 eV an atom. This is their contact before any new phase has grown."]}, "run_times": ["search of a film's placings with PET-MAD (200 atoms): 340 s on 16 vCPUs (Intel Xeon).", "r²SCAN+rVV10 relaxation of a slab, 8 runs (80 to 200 atoms): 49 to 1,958 s each on 16 vCPUs (AMD EPYC, Intel Xeon)."]}